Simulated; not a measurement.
{"formula": "KLuTe2", "space_group": "R-3m", "property": "band gap", "method": {"name": "HSE06, without phonons or spin–orbit coupling, but for the values that name the coupling", "program": "dft", "known_error": "In our tests on 150 semiconductors to which it gave 1 to 4 eV, HSE06 missed the measured gap by 0.3 eV on average, and was up to about 1 eV too narrow in ionic ones."}, "notes": ["The change that spin–orbit coupling makes to the gap is from HSE06 made self-consistent with it.", "In our tests on 16 gaps under 4 eV, HSE06 with the coupling was 0.2 eV narrower than measured on average, and it can be 1 eV narrower in an ionic crystal.", "Coordinates of k are in the reciprocal axes of the conventional cell."], "structure": {"cell": {"a": 4.386, "c": 24.275}, "sites": [["K", "3a", 0, 0, 0], ["Lu", "3b", 0, 0, 0.5], ["Te", "6c", 0, 0, 0.2359]], "relaxed_in": "r²SCAN+rVV10", "starting_structure": "a calculated one, made by putting other elements into a structure from the Materials Project or the Crystallography Open Database and relaxing it with the learned potential PET-OMat"}, "values": {"band_gap_eV": 2.0, "gap_type": "indirect", "valence_top_at": "Γ", "conduction_bottom_at": "zone-boundary point k = (0, 0.5, 1)", "least_direct_gap_eV": 3.14, "least_direct_gap_at": "Γ", "band_gap_with_spin_orbit_eV": 1.65, "least_direct_gap_with_spin_orbit_eV": 2.75}, "ground_state": {"method": "r²SCAN+rVV10", "program": "dft", "energy_above_hull_meV_per_atom": 0, "band_gap_eV": 1.61, "band_gap_with_spin_orbit_eV": 1.3, "magnetic_order": "none"}, "run_times": {"this_property": ["HSE06 single point with band energies (4 atoms, 81 k-points, bands at 3 k-points): 11 s on 16 vCPUs (Intel Xeon).", "HSE06 single point (4 atoms, 32 k-points): 3 s on 16 vCPUs (AMD EPYC 9R45).", "HSE06+SOC single point (4 atoms, 32 k-points): 37 s on 16 vCPUs (Intel Xeon 6975P-C).", "Together these used 14 vCPU-minutes."]}}